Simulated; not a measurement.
{"material": "amorphous SiO₂/largely crystalline HfO₂ with an oxide layer of 50% Ga and 50% Sn", "family": "dipole layers between amorphous silica and largely crystalline hafnia", "design": {"dopant": "Sn", "codopant": "Ga", "share": 50}, "added_cations_1e14_per_cm2": {"Ga": 3.63, "Sn": 3.63}, "method": "Learned potentials made this structure. NEP89 quenched the two films, and PET-MAD relaxed them, and then, with every mass set to 25 u, melted the middle of the stack at 5000 K, held it at 3200 K for 4.5 ps, cooled it to 1400 K in 9 ps and then to 100 K, and relaxed it. r²SCAN at 500 eV (PAW, Γ point, dipole correction) then relaxed it for up to 12 steps, towards 0.12 eV/Å. Atoms tagged 0 stayed where the potentials put them, and those tagged 2 moved as one body. The undoped stacks' and crystalline oxides' values were calculated beforehand in the DFT code, with the same PAW files. A threshold shift is the vacuum step of a blank, which is the same stack with a layer of HfO₂, less this stack's.", "check_against_measurements": "This method missed its check: for six elements, differences between mean shifts were 0.32 V off, where 0.25 was allowed and predicting no change gives 0.44. That supports a large change's direction, and not its size. The other quantities are unchecked. No measured shift was compared for Ga. No measured shift was compared for Sn.", "limits": "There is no silicon channel, gate metal or fixed charge, and the layer was put at the interface by hand. The potentials have no explicit long-range electrostatics. PET-MAD's energies favour large dipoles more than r²SCAN's do, so it probably exaggerates differences between layers. The slab's free faces can set its gap. The melt's height is fixed by an assumed volume for each oxide, which the added thickness mostly repeats.", "note": "This is one small glass. Its step scatters from glass to glass by 0.6 to 1.2 V, depending on the layer, so only the mean of many is a prediction. A state's shares are as the DFT code divides it among the atoms, and another division would give other shares.", "zero_of_the_shifts": "The blank only adds HfO₂ to HfO₂, which should shift nothing, yet its vacuum step lies 0.26 ± 0.05 V from that of the stack with no layer, for an unknown cause. So the zero of these shifts is unsure by about that much, and those from the blank were mostly more negative than the measured ones.", "threshold_shift_of_all_cells_V": {"mean": 0.035, "standard_error": 0.071, "cells": 122, "mean_from_the_stack_with_no_layer": 0.296}, "r2SCAN": {"vacuum_step_hafnia_less_silica_eV": -1.649, "slab_gap_eV": 2.661, "highest_filled_state_shares": {"O": 0.95, "Si": 0.01, "Hf": 0.0, "Sn": 0.0, "Ga": 0.04}, "lowest_empty_state_shares": {"O": 0.54, "Si": 0.02, "Hf": 0.04, "Sn": 0.33, "Ga": 0.08}, "threshold_shift_V": -0.247, "largest_force_left_eV_per_angstrom": 0.109, "dopants": {"Ga": {"effective_coordination_number": 4.09, "oxygen_bond_angstrom": 1.877, "share_of_its_oxygens_on_Si": 0.56, "share_of_its_oxygens_on_Hf": 0.44}, "Sn": {"effective_coordination_number": 5.23, "oxygen_bond_angstrom": 2.055, "share_of_its_oxygens_on_Si": 0.4, "share_of_its_oxygens_on_Hf": 0.55}}, "Si_O_Si_bridges": 40, "oxygens_on_one_Si": 16, "O_O_bonds": 0}, "structure_from_the_learned_potentials": {"cell_angstrom": [10.5, 10.5, 29.0], "elements": "O O O O Si Si O Si Si Si Si O O Si O O O O Si O O O Si O O O Si Si O Si Si Si Si O O O O Si O O O Si O Si O O O O Si O O O O O O Si Si O Si O O O O O Si O O O O Si O O Hf O O O O O O O O O O O O O O Hf O Hf O Hf O O Hf O O O O O Hf Hf O Hf O O O O O Hf O Hf Hf Hf O Hf O Hf O Hf O O O O O O Hf Hf Hf O Hf O O O Hf Hf Hf O O O O Hf Hf O O O O O O Sn Ga O Ga O Ga Sn Sn Ga O O O O O O O Sn", "tags": "1110011010111111010010010010010001010111011110111000001101001110101001011121111211222112221122121211212122222221122212121212111222121121211211121111111111111111111111", "positions_angstrom": [[1.725, 3.9, 11.168], [9.866, 5.001, 12.423], [4.87, 8.832, 13.086], [1.158, 9.436, 7.369], [10.282, 9.322, 8.175], [6.987, 6.128, 14.693], [4.121, 4.512, 12.075], [3.871, 9.848, 6.683], [1.198, 3.073, 14.758], [7.702, 5.45, 6.634], [3.619, 0.283, 9.567], [4.4, 7.294, 10.951], [0.786, 6.283, 10.559], [1.253, 8.778, 12.868], [5.864, 1.019, 13.935], [0.277, 2.314, 13.598], [6.388, 6.367, 6.435], [9.912, 0.566, 15.552], [8.786, 3.986, 9.027], [4.925, 8.612, 6.513], [10.358, 4.283, 9.24], [4.45, 1.598, 9.004], [5.206, 7.167, 7.196], [1.686, 8.757, 14.391], [5.641, 7.363, 8.761], [8.546, 9.056, 5.595], [4.104, 8.704, 11.694], [4.771, 2.083, 7.491], [7.656, 3.997, 5.9], [1.171, 4.853, 9.915], [1.164, 9.407, 5.757], [3.706, 4.853, 8.091], [9.131, 0.048, 5.998], [4.752, 5.007, 9.316], [3.899, 6.18, 7.156], [8.232, 3.593, 10.482], [9.299, 10.493, 7.628], [5.696, 4.708, 12.374], [8.574, 9.74, 13.476], [7.057, 9.48, 15.709], [9.624, 7.906, 7.714], [0.652, 0.304, 10.74], [2.485, 8.632, 11.855], [8.145, 8.757, 14.637], [4.429, 9.977, 10.713], [0.422, 7.996, 5.349], [2.155, 0.659, 10.205], [6.308, 5.63, 11.171], [5.335, 6.353, 10.038], [3.931, 3.467, 7.259], [6.352, 2.299, 7.359], [4.395, 0.877, 6.448], [0.125, 0.099, 5.291], [2.744, 9.601, 5.498], [8.357, 1.908, 13.109], [2.587, 4.419, 12.499], [9.46, 7.758, 6.079], [0.593, 10.234, 12.348], [7.792, 2.586, 6.705], [8.871, 6.288, 5.858], [8.436, 5.477, 14.818], [6.313, 6.054, 16.174], [10.242, 1.613, 10.84], [8.246, 1.367, 5.716], [6.898, 2.239, 13.863], [8.867, 2.793, 7.916], [2.502, 3.508, 13.837], [2.251, 5.004, 8.79], [7.91, 5.144, 8.24], [0.444, 6.176, 12.144], [3.472, 9.816, 8.271], [0.044, 9.635, 9.756], [4.543, 0.982, 19.555], [3.51, 7.705, 17.926], [1.386, 9.638, 23.706], [6.46, 7.904, 18.203], [1.566, 9.571, 16.813], [1.308, 6.696, 16.546], [7.977, 1.194, 18.094], [6.629, 6.139, 23.709], [3.177, 9.661, 20.04], [0.592, 1.259, 18.635], [1.701, 7.887, 21.889], [9.444, 9.642, 23.656], [9.441, 6.146, 23.663], [5.598, 4.464, 17.807], [0.176, 9.744, 20.14], [5.482, 0.89, 23.277], [4.231, 4.397, 21.696], [8.073, 6.143, 22.187], [9.21, 9.331, 17.876], [4.709, 7.919, 19.507], [4.231, 0.89, 21.691], [6.957, 4.392, 21.893], [7.054, 5.958, 18.19], [6.956, 0.891, 21.893], [3.084, 6.062, 20.034], [4.187, 6.15, 23.654], [8.202, 6.172, 20.017], [0.593, 4.213, 18.383], [5.485, 4.391, 23.28], [6.723, 2.657, 17.318], [6.955, 7.891, 21.895], [4.424, 4.358, 19.571], [1.704, 0.89, 21.889], [9.483, 0.891, 21.703], [9.443, 2.641, 23.658], [6.63, 9.641, 23.709], [1.702, 4.393, 21.883], [2.819, 9.639, 22.173], [4.188, 9.642, 23.646], [9.34, 0.772, 19.586], [1.644, 9.924, 18.805], [0.239, 0.889, 23.284], [9.482, 4.393, 21.704], [5.481, 7.89, 23.281], [8.034, 4.087, 18.094], [0.239, 4.39, 23.284], [9.139, 6.406, 17.702], [0.236, 7.888, 23.287], [1.014, 8.009, 18.744], [1.385, 6.136, 23.707], [8.139, 9.598, 20.026], [1.386, 2.643, 23.7], [0.401, 4.297, 15.42], [2.984, 2.741, 19.929], [9.996, 6.016, 15.936], [2.822, 6.141, 22.175], [8.071, 9.641, 22.185], [4.188, 2.642, 23.645], [9.434, 4.508, 19.559], [6.63, 2.641, 23.704], [6.378, 3.293, 12.72], [3.129, 1.024, 18.017], [8.073, 2.641, 22.183], [9.671, 7.939, 19.57], [2.82, 2.642, 22.171], [5.618, 2.638, 19.504], [8.803, 2.652, 20.155], [9.484, 7.888, 21.703], [0.224, 6.103, 19.957], [1.692, 6.13, 18.563], [7.085, 9.825, 17.914], [4.231, 7.889, 21.693], [5.613, 0.838, 17.421], [5.617, 9.808, 19.476], [7.224, 2.743, 15.383], [3.083, 4.502, 17.83], [7.199, 7.591, 14.046], [9.525, 3.103, 11.93], [9.694, 0.682, 13.786], [1.863, 5.817, 12.887], [10.284, 9.534, 16.346], [4.062, 9.881, 15.623], [5.518, 9.824, 14.44], [2.764, 8.111, 15.974], [1.856, 2.714, 18.021], [3.995, 1.123, 16.311], [1.917, 2.235, 16.003], [5.818, 5.433, 13.823], [5.589, 6.066, 19.703], [9.444, 8.079, 15.419], [4.662, 2.876, 16.105], [0.074, 7.655, 12.655], [3.699, 6.466, 15.272], [4.416, 4.896, 16.168]]}, "structure_after_r2SCAN": {"cell_angstrom": [10.5, 10.5, 29.0], "elements": "O O O O Si Si O Si Si Si Si O O Si O O O O Si O O O Si O O O Si Si O Si Si Si Si O O O O Si O O O Si O Si O O O O Si O O O O O O Si Si O Si O O O O O Si O O O O Si O O Hf O O O O O O O O O O O O O O Hf O Hf O Hf O O Hf O O O O O Hf Hf O Hf O O O O O Hf O Hf Hf Hf O Hf O Hf O Hf O O O O O O Hf Hf Hf O Hf O O O Hf Hf Hf O O O O Hf Hf O O O O O O Sn Ga O Ga O Ga Sn Sn Ga O O O O O O O Sn", "tags": "1110011010111111010010010010010001010111011110111000001101001110101001011121111211222112221122121211212122222221122212121212111222121121211211121111111111111111111111", "positions_angstrom": [[1.627, 4.004, 11.167], [9.805, 5.139, 12.356], [4.691, 8.89, 13.08], [1.158, 9.436, 7.369], [10.282, 9.322, 8.175], [6.845, 6.323, 14.557], [4.03, 4.638, 11.992], [3.871, 9.848, 6.683], [1.091, 3.255, 14.656], [7.702, 5.45, 6.634], [3.588, 0.311, 9.545], [4.289, 7.339, 10.906], [0.723, 6.374, 10.445], [1.124, 8.916, 12.74], [5.783, 1.156, 13.784], [0.242, 2.454, 13.485], [6.388, 6.367, 6.435], [9.744, 0.747, 15.41], [8.786, 3.986, 9.027], [4.925, 8.612, 6.513], [10.347, 4.302, 9.207], [4.45, 1.598, 9.004], [5.206, 7.167, 7.196], [1.499, 8.95, 14.272], [5.641, 7.363, 8.761], [8.546, 9.056, 5.595], [3.991, 8.749, 11.653], [4.771, 2.083, 7.491], [7.656, 3.997, 5.9], [1.131, 4.923, 9.87], [1.164, 9.407, 5.757], [3.706, 4.853, 8.091], [9.131, 0.048, 5.998], [4.741, 5.028, 9.322], [3.899, 6.18, 7.156], [8.198, 3.659, 10.474], [9.299, 10.493, 7.628], [5.597, 4.816, 12.322], [8.466, 9.892, 13.297], [6.886, 9.618, 15.508], [9.624, 7.906, 7.714], [0.605, 0.422, 10.649], [2.366, 8.722, 11.752], [7.987, 8.908, 14.434], [4.376, 10.026, 10.714], [0.422, 7.996, 5.349], [2.12, 0.736, 10.132], [6.264, 5.758, 11.176], [5.274, 6.405, 10.031], [3.931, 3.467, 7.259], [6.352, 2.299, 7.359], [4.395, 0.877, 6.448], [0.125, 0.099, 5.291], [2.744, 9.601, 5.498], [8.301, 2.065, 13.02], [2.506, 4.592, 12.443], [9.46, 7.758, 6.079], [0.508, 10.39, 12.262], [7.792, 2.586, 6.705], [8.871, 6.288, 5.858], [8.268, 5.623, 14.716], [6.157, 6.423, 16.021], [10.219, 1.747, 10.73], [8.246, 1.367, 5.716], [6.826, 2.367, 13.743], [8.867, 2.793, 7.916], [2.423, 3.735, 13.808], [2.251, 5.004, 8.79], [7.91, 5.144, 8.24], [0.36, 6.317, 12.027], [3.472, 9.816, 8.271], [0.026, 9.682, 9.746], [4.363, 1.271, 19.397], [3.328, 8.008, 17.76], [1.18, 9.986, 23.522], [6.24, 8.213, 18.054], [1.377, 9.829, 16.653], [1.12, 6.964, 16.391], [7.778, 1.478, 17.932], [6.423, 6.488, 23.524], [2.983, 9.99, 19.865], [0.396, 1.587, 18.447], [1.495, 8.236, 21.705], [9.238, 9.991, 23.472], [9.234, 6.495, 23.479], [5.402, 4.794, 17.616], [-0.027, 10.087, 19.94], [5.275, 1.238, 23.093], [4.025, 4.745, 21.512], [7.867, 6.491, 22.002], [8.983, 9.533, 17.676], [4.518, 8.23, 19.347], [4.025, 1.238, 21.507], [6.751, 4.74, 21.709], [6.853, 6.278, 18.016], [6.75, 1.239, 21.708], [2.902, 6.402, 19.854], [3.981, 6.498, 23.47], [8.005, 6.524, 19.836], [0.41, 4.524, 18.225], [5.279, 4.74, 23.096], [6.53, 2.94, 17.154], [6.749, 8.24, 21.711], [4.235, 4.685, 19.387], [1.498, 1.238, 21.705], [9.277, 1.24, 21.518], [9.237, 2.989, 23.473], [6.424, 9.99, 23.524], [1.496, 4.742, 21.699], [2.613, 9.987, 21.988], [3.982, 9.991, 23.462], [9.149, 1.129, 19.411], [1.453, 10.239, 18.623], [0.032, 1.238, 23.1], [9.276, 4.742, 21.52], [5.275, 8.239, 23.097], [7.814, 4.39, 17.932], [0.033, 4.739, 23.1], [8.976, 6.62, 17.548], [0.03, 8.237, 23.103], [0.825, 8.322, 18.594], [1.179, 6.484, 23.523], [7.952, 9.941, 19.835], [1.18, 2.992, 23.516], [0.27, 4.459, 15.313], [2.766, 3.084, 19.755], [9.831, 6.191, 15.803], [2.616, 6.49, 21.991], [7.865, 9.99, 22.001], [3.982, 2.99, 23.461], [9.234, 4.851, 19.368], [6.424, 2.989, 23.52], [6.288, 3.414, 12.616], [2.948, 1.314, 17.884], [7.867, 2.989, 21.999], [9.482, 8.264, 19.404], [2.614, 2.991, 21.986], [5.396, 2.952, 19.304], [8.599, 2.997, 19.969], [9.278, 8.236, 21.518], [0.032, 6.427, 19.796], [1.498, 6.446, 18.406], [6.904, 10.102, 17.736], [4.024, 8.238, 21.509], [5.429, 1.105, 17.222], [5.436, 10.117, 19.32], [7.106, 2.922, 15.248], [2.895, 4.8, 17.643], [7.092, 7.723, 13.802], [9.532, 3.225, 11.871], [9.608, 0.803, 13.641], [1.789, 6.004, 12.779], [10.098, 9.694, 16.177], [3.865, 10.155, 15.474], [5.347, 10.005, 14.333], [2.602, 8.378, 15.832], [1.68, 3.026, 17.887], [3.785, 1.407, 16.16], [1.816, 2.428, 15.897], [5.652, 5.524, 13.793], [5.402, 6.367, 19.542], [9.271, 8.233, 15.247], [4.53, 3.152, 15.941], [-0.044, 7.795, 12.508], [3.538, 6.747, 15.12], [4.249, 5.163, 15.964]]}, "run_times": ["melt and quench of 2 cells with the learned potential PET-MAD, 64 runs (166 atoms): 2,485 to 5,979 s each on 4 vCPUs (AMD EPYC, Intel Xeon).", "r²SCAN relaxation, 128 runs (166 atoms): 150 to 1,558 s each on 16 vCPUs (AMD EPYC, Intel Xeon).", "HSE06 single point, 4 runs (166 atoms): 434 to 637 s each on 16 vCPUs (AMD EPYC)."]}